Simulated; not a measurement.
{"material": "ScP on ZnO(10-10)", "family": "contacts to zinc oxide and gallium oxide", "design": {"semiconductor": "ZnO", "face": "(10-10)", "contact": "ScP"}, "name": "ScP on ZnO(10-10)", "semiconductor": "ZnO", "semiconductor_face": "(10-10)", "contact": "ScP", "contact_structure": "relaxed from COD 2310238", "contact_space_group": "Fm-3m", "spin": "none, so any magnetic order is left out", "terminating_element": null, "segregated_element": null, "method": "Periodic cells of alternating semiconductor and contact, each with two interfaces and its own orientation of the contact, which takes the strain. The learned potential PET-MAD chose each cell's endings and arrangement. Our DFT code then relaxed all but the semiconductor's middle in r²SCAN (PAW, 480 eV). A barrier joins r²SCAN's Fermi level to the bulk's HSE06 band edges through the electrostatic potential in that middle, with spin–orbit coupling in the valence edge. It and the interface energy are means of the cell's two interfaces. The interface energy is against the bulk semiconductor and the strained contact, whose strain energy is the learned potential's, at the chemical potentials given, which are in the middle of any range that is left free, and against the pure element for any added atoms. That with no reservoir has each cell at the potentials that favour it least, of those that the two crystals allow. A relaxation has settled once its forces are under 0.12 eV/Å and the next step promises under 0.03 eV, or once they are under 0.35 eV/Å and two steps have gained under 0.03 eV.", "check_against_measurements": {"summary": "This method failed its comparison with measurements on such contacts. Against published electron barriers of 28 contacts on ZnO and β-Ga₂O₃, it was 0.57 eV off (root mean square), and 0.28 eV too low on average. The difference between two contacts was 0.75 eV off, which is worse than the 0.25 eV of predicting none, as it makes barriers vary with the metal far more than measured ones do. Compounds and interface energies are unchecked. That comparison came before the search was made to favour stoichiometric faces, and a rerun of most of its cases was still worse than predicting none. The calculated gaps of ZnO and β-Ga₂O₃ are only 2.50 and 4.19 eV, against a measured 3.35 (as quoted in Allen's thesis, University of Canterbury, 2008) and 4.88 (as quoted by Mock et al., Physical Review B 96, 245205, 2017), so hole barriers are probably too low. So these values are this method's, and aren't known to be a real contact's.", "properties": {}}, "notes": ["every interface is clean and at 0 K; the search lets the outer 3 to 4 Å of each crystal mix, which for a reactive metal can take up most or all of the contact, as that may be only 11 Å thick", "the search is short and can miss the lowest arrangement, and the barriers have no image lowering or band bending", "the k-mesh is shifted to leave out the zone's centre, so states at a band's very edge aren't sampled; a negative barrier means that the Fermi level lies in the band, and its size is rough", "VASP supplied the band edges' small steps from the k-mesh to the true extrema, and the spin–orbit shift", "in choosing the cells, any more or less O than a stoichiometric face has was priced at whichever end of the semiconductor's range of chemical potentials favours it least"], "caution": "Some of these results are doubtful; see the notes after them.", "electron_barrier_eV": -0.17, "hole_barrier_eV": 2.67, "hse06_band_gap_eV": 2.5, "interface_energy_J_per_m2": -0.79, "interface_energy_with_no_reservoir_J_per_m2": 0.8, "values_are": "means over the cells", "cells_without_a_result": 0, "barrier_standard_error_eV": 0.42, "barrier_standard_error_is": "from the difference between a cell's two interfaces", "chemical_potentials_against_the_elements_eV": {"Zn": -1.64, "O": -1.64, "Sc": -1.71, "P": -1.71}, "cells": [{"contact_face": "(311)", "contact_strains_percent": [-0.5, -3.2], "area_angstrom2": 67.7, "formula": "O62P21Sc26Zn59", "electron_barrier_eV": -0.17, "hole_barrier_eV": 2.67, "interface_energy_J_per_m2": -0.79, "rough_electron_barriers_at_the_semiconductors_upper_and_lower_faces_from_the_field_in_its_middle_eV": [0.25, -0.59], "k_mesh": [4, 4, 1], "largest_force_eV_per_angstrom": 0.107, "relaxation_settled": true, "thickest_mixed_layer_angstrom": 2.4, "contact_atoms": 47, "contact_atoms_over_3.6_angstrom_from_the_semiconductors": 21, "structure_from_the_learned_potential": {"lattice_angstrom": [[-6.478, 0.0, 0.0], [-3.239, -10.451, 0.0], [-0.205, -0.842, 34.237]], "species": ["Sc", "Sc", "Sc", "P", "P", "P", "Sc", "Sc", "Sc", "P", "P", "P", "Sc", "Sc", "O", "O", "O", "Zn", "Sc", "Zn", "O", "Zn", "Sc", "O", "O", "O", "Zn", "Zn", "Zn", "Zn", "Zn", "O", "O", "Zn", "O", "Zn", "O", "O", "O", "O", "O", "Zn", "Zn", "Zn", "Zn", "Zn", "O", "Zn", "O", "Zn", "O", "Zn", "O", "Zn", "O", "Zn", "O", "Zn", "O", "Zn", "O", "Zn", "O", "Zn", "O", "Zn", "O", "Zn", "O", "Zn", "O", "Zn", "O", "Zn", "O", "Zn", "O", "Zn", "O", "Zn", "O", "Zn", "O", "Zn", "O", "Zn", "O", "Zn", "O", "Zn", "O", "Zn", "O", "Zn", "O", "Zn", "O", "Zn", "O", "Zn", "O", "Zn", "O", "Zn", "O", "Zn", "O", "Zn", "O", "O", "Zn", "Zn", "Zn", "O", "O", "Zn", "O", "Zn", "O", "Zn", "O", "Zn", "O", "Zn", "O", "Sc", "Zn", "O", "Zn", "O", "O", "Zn", "O", "Zn", "Zn", "O", "Sc", "Sc", "O", "O", "P", "Sc", "P", "P", "Sc", "Sc", "Sc", "P", "P", "P", "Sc", "Sc", "Sc", "P", "P", "P", "Sc", "Sc", "Sc", "P", "P", "P", "Sc", "Sc", "Sc", "P", "P", "P"], "cartesian_positions_angstrom": [[-8.028, -4.898, -14.798], [-2.598, -1.392, -14.752], [-6.948, -8.409, -14.694], [-6.885, -2.674, -14.094], [-5.822, -6.166, -14.061], [-4.818, -9.66, -13.796], [-5.88, -0.483, -13.102], [-4.8, -3.962, -13.052], [-3.76, -7.422, -13.068], [-2.606, -5.136, -12.343], [-8.126, -8.656, -12.235], [-3.73, -1.728, -11.711], [-7.642, -2.862, -11.727], [-6.875, -6.358, -11.718], [-6.056, -4.414, -11.482], [-6.921, -1.021, -11.382], [-4.86, -7.736, -10.848], [-4.768, 0.178, -10.492], [-4.827, -9.894, -10.844], [-2.194, -4.717, -9.994], [-7.702, -6.617, -9.848], [-5.308, -4.438, -9.638], [-3.1, -7.475, -9.612], [-6.333, -9.798, -9.395], [-3.186, -9.585, -9.464], [-3.778, -5.517, -9.251], [-3.068, -2.367, -9.508], [-6.29, -7.834, -9.21], [-7.082, -3.094, -8.87], [-9.719, -10.372, -7.605], [-6.456, -5.188, -7.488], [-3.148, -7.381, -7.514], [-6.614, -1.899, -7.448], [-3.216, -0.009, -7.486], [-3.341, -1.991, -7.613], [-3.303, -5.374, -7.3], [-6.347, -7.187, -7.396], [-8.084, -9.859, -6.6], [-1.658, -4.598, -6.573], [-4.845, -9.853, -6.567], [-4.862, -4.584, -6.459], [-4.95, -2.599, -6.584], [-4.76, -7.893, -6.475], [-7.997, -7.886, -6.518], [-1.771, -2.588, -6.49], [-1.617, -5.22, -4.647], [-8.093, -7.201, -4.696], [-4.861, -5.228, -4.607], [-4.845, -7.205, -4.664], [-8.1, -10.452, -4.678], [-4.86, -1.982, -4.716], [-4.854, -10.439, -4.66], [-1.634, -1.971, -4.672], [-3.239, -7.831, -3.74], [-3.239, -9.811, -3.74], [-6.478, -7.831, -3.74], [-6.478, -9.811, -3.74], [-6.478, -2.605, -3.74], [-6.478, -4.585, -3.74], [-3.239, -2.605, -3.74], [-3.239, -4.585, -3.74], [-6.478, -5.218, -1.87], [-6.478, -7.198, -1.87], [-3.239, -5.218, -1.87], [-3.239, -7.198, -1.87], [-6.478, -10.444, -1.87], [-3.239, -1.973, -1.87], [-3.239, -10.444, -1.87], [-6.478, -1.973, -1.87], [-8.097, -7.831, -0.935], [-8.097, -9.811, -0.935], [-4.858, -7.831, -0.935], [-4.858, -9.811, -0.935], [-4.858, -2.605, -0.935], [-4.858, -4.585, -0.935], [-1.619, -2.605, -0.935], [-1.619, -4.585, -0.935], [-4.858, -5.218, 0.935], [-4.858, -7.198, 0.935], [-1.619, -5.218, 0.935], [-8.097, -7.198, 0.935], [-4.858, -10.444, 0.935], [-1.619, -1.973, 0.935], [-8.097, -10.444, 0.935], [-4.858, -1.973, 0.935], [-6.478, -7.831, 1.87], [-6.478, -9.811, 1.87], [-3.239, -7.831, 1.87], [-3.239, -9.811, 1.87], [-3.239, -2.605, 1.87], [-3.239, -4.585, 1.87], [-6.478, -2.605, 1.87], [-6.478, -4.585, 1.87], [-3.239, -5.218, 3.74], [-3.239, -7.198, 3.74], [-6.478, -5.218, 3.74], [-6.478, -7.198, 3.74], [-3.239, -10.444, 3.74], [-6.478, -1.973, 3.74], [-6.478, -10.444, 3.74], [-3.239, -1.973, 3.74], [-4.868, -7.851, 4.634], [-4.87, -9.827, 4.657], [-8.084, -7.873, 4.56], [-8.104, -9.837, 4.719], [-1.625, -2.607, 4.647], [-1.617, -4.578, 4.721], [-4.861, -2.594, 4.674], [-4.837, -4.588, 4.709], [-7.942, -7.064, 6.369], [-1.733, -0.095, 6.47], [-4.706, -5.244, 6.539], [-4.949, 0.002, 6.602], [-4.792, -7.215, 6.519], [-4.966, -2.009, 6.574], [-8.04, -5.106, 6.61], [-1.759, -2.077, 6.586], [-3.033, -7.797, 7.08], [-3.414, -9.728, 7.364], [-6.503, -7.686, 7.425], [-6.492, -9.715, 7.483], [-6.6, -2.656, 7.47], [-6.318, -4.688, 7.513], [-3.368, -2.734, 7.635], [-3.158, -4.729, 7.796], [-4.558, -8.888, 8.985], [-3.546, -0.716, 9.021], [-2.87, -7.642, 9.083], [-5.698, -4.621, 9.322], [-5.975, -7.449, 9.306], [-6.742, -2.851, 9.461], [-3.029, -5.745, 9.646], [-1.771, -0.191, 9.688], [-8.419, -9.173, 9.982], [-5.815, -1.168, 9.958], [-7.977, -5.605, 11.017], [-6.31, -7.132, 11.239], [-1.069, -3.413, 11.272], [-7.002, -9.172, 11.338], [-2.634, -2.178, 11.365], [-4.736, -4.876, 11.391], [-2.001, -0.173, 11.642], [-3.903, -8.367, 12.024], [-6.108, -1.377, 12.291], [-2.721, -6.089, 12.734], [-3.871, -2.615, 12.863], [-8.209, -9.55, 13.014], [-7.162, -7.315, 13.842], [-1.777, -3.918, 13.847], [-2.92, -0.418, 14.015], [-4.987, -8.609, 14.593], [-0.701, -1.673, 14.678], [-6.127, -5.152, 14.705], [-9.344, -9.882, 15.484], [-3.909, -6.382, 15.321], [-4.994, -2.935, 15.382], [-8.258, -7.671, 16.255], [-2.863, -4.185, 16.234], [-3.959, -0.694, 16.331], [-1.771, -1.962, 17.106], [-6.082, -8.922, 17.081], [-7.158, -5.448, 17.048], [-3.932, -10.182, 17.924], [-4.955, -6.703, 17.802], [-6.033, -3.218, 17.799], [-3.91, -4.461, 18.708], [-4.991, -1.019, 18.745], [-2.845, -7.974, 18.724]]}, "structure_relaxed_in_r2scan": {"lattice_angstrom": [[-6.478, 0.0, 0.0], [-3.239, -10.451, 0.0], [-0.243, -0.838, 34.274]], "species": ["Sc", "Sc", "Sc", "P", "P", "P", "Sc", "Sc", "Sc", "P", "P", "P", "Sc", "Sc", "O", "O", "O", "Zn", "Sc", "Zn", "O", "Zn", "Sc", "O", "O", "O", "Zn", "Zn", "Zn", "Zn", "Zn", "O", "O", "Zn", "O", "Zn", "O", "O", "O", "O", "O", "Zn", "Zn", "Zn", "Zn", "Zn", "O", "Zn", "O", "Zn", "O", "Zn", "O", "Zn", "O", "Zn", "O", "Zn", "O", "Zn", "O", "Zn", "O", "Zn", "O", "Zn", "O", "Zn", "O", "Zn", "O", "Zn", "O", "Zn", "O", "Zn", "O", "Zn", "O", "Zn", "O", "Zn", "O", "Zn", "O", "Zn", "O", "Zn", "O", "Zn", "O", "Zn", "O", "Zn", "O", "Zn", "O", "Zn", "O", "Zn", "O", "Zn", "O", "Zn", "O", "Zn", "O", "Zn", "O", "O", "Zn", "Zn", "Zn", "O", "O", "Zn", "O", "Zn", "O", "Zn", "O", "Zn", "O", "Zn", "O", "Sc", "Zn", "O", "Zn", "O", "O", "Zn", "O", "Zn", "Zn", "O", "Sc", "Sc", "O", "O", "P", "Sc", "P", "P", "Sc", "Sc", "Sc", "P", "P", "P", "Sc", "Sc", "Sc", "P", "P", "P", "Sc", "Sc", "Sc", "P", "P", "P", "Sc", "Sc", "Sc", "P", "P", "P"], "cartesian_positions_angstrom": [[-8.023, -4.898, -14.826], [-2.582, -1.397, -14.846], [-6.954, -8.408, -14.725], [-6.873, -2.674, -14.117], [-5.822, -6.175, -14.062], [-4.848, -9.673, -13.775], [-5.941, -0.477, -13.111], [-4.809, -3.98, -13.082], [-3.758, -7.434, -13.13], [-2.602, -5.143, -12.343], [-8.145, -8.657, -12.227], [-3.751, -1.766, -11.627], [-7.632, -2.873, -11.78], [-6.862, -6.373, -11.724], [-6.069, -4.415, -11.487], [-6.934, -1.048, -11.362], [-4.876, -7.73, -10.804], [-4.743, 0.178, -10.523], [-4.809, -9.898, -10.825], [-2.157, -4.719, -10.014], [-7.692, -6.608, -9.842], [-5.271, -4.393, -9.687], [-3.106, -7.472, -9.64], [-6.33, -9.8, -9.383], [-3.202, -9.576, -9.445], [-3.762, -5.485, -9.254], [-3.152, -2.404, -9.473], [-6.28, -7.832, -9.237], [-7.098, -3.086, -8.868], [-9.723, -10.355, -7.617], [-6.443, -5.205, -7.485], [-3.151, -7.367, -7.519], [-6.616, -1.887, -7.447], [-3.22, 0.009, -7.499], [-3.329, -1.975, -7.58], [-3.296, -5.366, -7.315], [-6.345, -7.184, -7.411], [-8.089, -9.853, -6.594], [-1.646, -4.593, -6.576], [-4.848, -9.85, -6.56], [-4.858, -4.57, -6.465], [-4.955, -2.587, -6.588], [-4.756, -7.891, -6.487], [-8.001, -7.878, -6.538], [-1.768, -2.581, -6.483], [-1.616, -5.221, -4.659], [-8.092, -7.201, -4.698], [-4.862, -5.226, -4.618], [-4.846, -7.203, -4.666], [-8.1, -10.449, -4.686], [-4.862, -1.979, -4.71], [-4.854, -10.436, -4.666], [-1.632, -1.969, -4.664], [-3.239, -7.831, -3.74], [-3.239, -9.811, -3.74], [-6.478, -7.831, -3.74], [-6.478, -9.811, -3.74], [-6.478, -2.605, -3.74], [-6.478, -4.585, -3.74], [-3.239, -2.605, -3.74], [-3.239, -4.585, -3.74], [-6.478, -5.218, -1.87], [-6.478, -7.198, -1.87], [-3.239, -5.218, -1.87], [-3.239, -7.198, -1.87], [-6.478, -10.444, -1.87], [-3.239, -1.973, -1.87], [-3.239, -10.444, -1.87], [-6.478, -1.973, -1.87], [-8.097, -7.831, -0.935], [-8.097, -9.811, -0.935], [-4.858, -7.831, -0.935], [-4.858, -9.811, -0.935], [-4.858, -2.605, -0.935], [-4.858, -4.585, -0.935], [-1.619, -2.605, -0.935], [-1.619, -4.585, -0.935], [-4.858, -5.218, 0.935], [-4.858, -7.198, 0.935], [-1.619, -5.218, 0.935], [-8.097, -7.198, 0.935], [-4.858, -10.444, 0.935], [-1.619, -1.973, 0.935], [-8.097, -10.444, 0.935], [-4.858, -1.973, 0.935], [-6.478, -7.831, 1.87], [-6.478, -9.811, 1.87], [-3.239, -7.831, 1.87], [-3.239, -9.811, 1.87], [-3.239, -2.605, 1.87], [-3.239, -4.585, 1.87], [-6.478, -2.605, 1.87], [-6.478, -4.585, 1.87], [-3.239, -5.218, 3.74], [-3.239, -7.198, 3.74], [-6.478, -5.218, 3.74], [-6.478, -7.198, 3.74], [-3.239, -10.444, 3.74], [-6.478, -1.973, 3.74], [-6.478, -10.444, 3.74], [-3.239, -1.973, 3.74], [-4.869, -7.855, 4.655], [-4.87, -9.827, 4.641], [-8.081, -7.872, 4.578], [-8.106, -9.832, 4.699], [-1.625, -2.61, 4.667], [-1.615, -4.585, 4.708], [-4.86, -2.595, 4.692], [-4.839, -4.591, 4.691], [-7.924, -7.063, 6.37], [-1.743, -0.097, 6.477], [-4.707, -5.236, 6.542], [-4.964, -0.015, 6.603], [-4.788, -7.204, 6.513], [-4.991, -2.003, 6.553], [-8.035, -5.102, 6.624], [-1.755, -2.072, 6.57], [-3.024, -7.764, 7.104], [-3.427, -9.696, 7.337], [-6.495, -7.698, 7.45], [-6.515, -9.718, 7.433], [-6.603, -2.646, 7.468], [-6.312, -4.678, 7.516], [-3.362, -2.721, 7.718], [-3.159, -4.746, 7.77], [-4.491, -8.882, 9.03], [-3.551, -0.681, 8.982], [-2.808, -7.636, 9.098], [-5.646, -4.519, 9.313], [-5.946, -7.493, 9.313], [-6.752, -2.821, 9.458], [-3.021, -5.743, 9.662], [-1.773, -0.172, 9.703], [-8.358, -9.183, 10.007], [-5.847, -1.124, 9.958], [-7.968, -5.597, 11.033], [-6.318, -7.109, 11.23], [-1.067, -3.39, 11.272], [-6.991, -9.144, 11.406], [-2.627, -2.161, 11.398], [-4.726, -4.884, 11.372], [-2.051, -0.158, 11.647], [-3.907, -8.357, 12.04], [-6.112, -1.369, 12.306], [-2.701, -6.071, 12.718], [-3.868, -2.609, 12.867], [-8.212, -9.536, 13.041], [-7.16, -7.301, 13.856], [-1.776, -3.917, 13.856], [-2.924, -0.418, 14.044], [-4.992, -8.603, 14.609], [-0.702, -1.672, 14.683], [-6.131, -5.147, 14.739], [-9.358, -9.882, 15.515], [-3.923, -6.383, 15.351], [-5.007, -2.933, 15.406], [-8.264, -7.669, 16.26], [-2.876, -4.186, 16.229], [-3.971, -0.685, 16.344], [-1.781, -1.956, 17.111], [-6.101, -8.925, 17.107], [-7.176, -5.446, 17.075], [-3.946, -10.18, 17.923], [-4.983, -6.703, 17.822], [-6.044, -3.213, 17.815], [-3.932, -4.464, 18.728], [-5.022, -1.022, 18.784], [-2.874, -7.968, 18.746]]}}], "notes_on_the_results": {"notes": ["in cell 1 one or more of the contact's atoms have at least four O neighbours, as in their oxide, which the mixed layer's thickness can miss; the barrier is that of this reacted interface", "at electron barriers under 0.37 eV the Fermi level is inside r²SCAN's own conduction band, whose electrons may hold the barrier up", "in its cell the two crystals have mixed, so the interface isn't abrupt: the barrier there is that of the mixed layer found, and not of the contact's own crystal and face, and the interface energy includes the heat of that reaction, as far as this thin cell and short search let it go", "the search could add or remove atoms at the chemical potentials given, as if from a reservoir, and the interface energy includes what that gained; had the two crystals been their only source, with pure elements left over, the same cells would give 0.80 J/m², or less if those elements reacted in turn"]}, "run_times": ["structure search with the learned potential PET-MAD (168 atoms): 657 s on 16 vCPUs (AMD EPYC).", "r²SCAN relaxation in our DFT code (168 atoms): 238 s on 16 vCPUs (Intel Xeon).", "r²SCAN single point in our DFT code (168 atoms): 1,196 s on 16 vCPUs (Intel Xeon)."]}